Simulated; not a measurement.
{"formula": "Sc5CrRu6", "space_group": "Immm", "property": "magnetic ground state among collinear orders", "method": {"name": "r²SCAN", "program": "dft", "known_error": "On metals of V to Ni other than oxides and halides in our tests, it told rightly whether a magnet has a net moment or is an antiferromagnet in 82 of 96, made strong magnets' net moments 14% too large on average, and gave moments to 13 of 22 that have no magnetic order. Its competing phases and elements may have used any of our builds. Put on one zero, their energies agreed within 0.13 meV per atom in nine of ten, but about one magnetic run in fifty ended in another state."}, "notes": ["The moments are spins alone, and a site's is that within a sphere whose radius is about 0.4 of its atom's shortest bond.", "A label such as Sc3 counts that element's sites, in the structure's order.", "The polarisation is averaged over about 0.1 eV.", "Moments that are too large can reverse the polarisation's sign, as they do in iron.", "r²SCAN puts the magnetic metals Cr, Fe and Co too low in energy beside many of their compounds, so one that has been made can seem unstable, most of all where that element is among its competing phases.", "In our tests r²SCAN made most magnetic metals' net moments too large, a few by over half. A weak moment can be several times too large, and even a large one may not be real."], "caution": "Some of these results are doubtful; see the notes after them.", "values": {"magnetic_order": "ferromagnetic", "kind_of_order_is_decided_in_this_method": true, "net_moment_μB_per_formula_unit": 1.39, "magnetisation_T": 0.086, "site_moments_μB": {"Sc3": 0.05, "Cr": 2.18, "Ru1": -0.22, "Ru2": -0.17}, "spin_polarisation_at_fermi_level_percent": 12, "list_of_orders": [{"order": "parallel spins", "energy_meV_per_magnetic_atom": 0}, {"order": "spins opposed in none of the Cr–Cr pairs at 4.46 Å, none at 6.32 Å and half at 7.72 Å", "energy_meV_per_magnetic_atom": 7.1}, {"order": "spins opposed in all of the Cr–Cr pairs at 4.46 Å, none at 6.32 Å and half at 7.72 Å", "energy_meV_per_magnetic_atom": 11.6}, {"order": "spins opposed in none of the Cr–Cr pairs at 4.46 Å, none at 6.32 Å and all at 7.72 Å", "energy_meV_per_magnetic_atom": 12.2}]}, "structure": {"cell": {"a": 4.46, "b": 6.316, "c": 13.368}, "sites": [["Sc", "2a", 0, 0, 0], ["Sc", "4i", 0, 0, 0.3351], ["Sc", "4j", 0.5, 0, 0.1667], ["Cr", "2d", 0.5, 0, 0.5], ["Ru", "4h", 0, 0.2384, 0.5], ["Ru", "8l", 0, 0.2562, 0.1609]], "relaxed_in": "r²SCAN", "starting_structure": "a calculated one from the Alexandria database"}, "ground_state": {"method": "r²SCAN", "program": "dft", "energy_above_hull_meV_per_atom": 26}, "notes_on_the_results": {"notes": ["By their coarse meshes of k-points, the list's energies can be several meV off.", "This is the lowest state found from seven collinear starts. The list's distances and energies, per Cr, are from rougher runs with fewer k-points, on the structure relaxed from parallel spins. With the two compared states relaxed and with the full k-points, the best other state (spins opposed in all of the pairs at 4.46 Å, none at 6.32 Å and half at 7.72 Å) lies 8.6 meV per Cr higher. The list leaves out further states, from +15.5 up."]}}